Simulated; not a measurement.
{"formula": "NbVS4", "space_group": "Pm", "property": "a calculation that gave no result", "of": {"calculation": "a fit to the energies of spin orders", "settings": {"transition": "Néel"}}, "method": {"name": "a fit to the energies of spin orders, for the crystal as relaxed in r²SCAN+rVV10", "program": "The DFT code for the ground state"}, "notes": ["The remaining notes are on the crystal's structure and ground state.", "Without a U, the gap in r²SCAN+rVV10 of a compound with moments on an open d shell can be several times too narrow.", "r²SCAN+rVV10 can choose the wrong magnetic order, or give one to a crystal that really has none."], "structure": {"cell": {"a": 5.652, "b": 3.274, "c": 6.374, "beta": 107.37}, "sites": [["Nb", "1a", 0, 0, 0], ["V", "1b", 0.4978, 0.5, 0.0003], ["S", "1a", 0.2561, 0, 0.753], ["S", "1a", 0.4228, 0, 0.2478], ["S", "1b", 0.7371, 0.5, 0.748], ["S", "1b", 0.9079, 0.5, 0.2538]], "relaxed_in": "r²SCAN+rVV10", "starting_structure": "a calculated one from the Open Quantum Materials Database"}, "ground_state": {"method": "r²SCAN+rVV10", "program": "dft", "energy_above_hull_meV_per_atom": 39, "magnetic_order": "antiferromagnetic"}, "notes_on_the_results": {"notes": ["The calculation in r²SCAN+rVV10 gave no ordering temperature. The couplings were to be fitted to the energies of collinear orders. 15 runs were made, in cells of up to 24 atoms, of which 6 are left out, for moments that changed their sizes or directions. The k-meshes have 48 to 84 points. That leaves too few to fix the couplings, so there are no values. Spins that turn over or change size with their order don't follow a Heisenberg model.", "The remaining notes are on the crystal's structure and ground state.", "The crystal's relaxation began in space group Amm2 with 6 atoms in the primitive cell, and didn't keep that symmetry."]}, "run_times": {"this_calculation": ["r²SCAN+rVV10 single point, 21 runs (spin-polarised): from 7 s (12 atoms, 84 k-points) to 26 s (24 atoms, 48 k-points) on 16 vCPUs (AMD EPYC), summing to 5.9 min."]}}